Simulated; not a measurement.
{"formula": "Ba8Sb5Te", "space_group": "I-4", "property": "relaxed structure and formation energy", "method": {"name": "r²SCAN+rVV10", "program": "dft"}, "notes": ["A learned potential took the relaxation's first steps, and DFT finished it. No distortion of lower symmetry was looked for, except any that an order of spins or orbitals brings, so the crystal may be unstable against one.", "The hull is built from a list of measured and predicted phases of these elements, in the same method. Most of those were relaxed by a learned potential and then loosely by DFT, which in a few left the potential's cell as it was.", "The states at the Fermi level are averaged over about 0.1 eV.", "A label such as Ba1 counts that element's sites, in the structure's order.", "The formation energy is relative to bcc Ba, rhombohedral Sb and trigonal Te.", "Our list of phases has no other structure of this formula, so none was compared."], "values": {"formation_energy_eV_per_atom": -1.43, "energy_above_hull_meV_per_atom": 15, "cohesive_energy_eV_per_atom": 3.88, "band_gap_eV": 0.0, "states_at_fermi_level_per_eV_per_atom": 0.71, "unenhanced_sommerfeld_coefficient_mJ_per_K2_per_mol_of_atoms": 1.67, "density_g_per_cm3": 5.35, "volume_Å3_per_atom": 40.7, "magnetic_order": "none", "formation_energy_with_spin_orbit_eV_per_atom": -1.437, "band_gap_with_spin_orbit_eV": 0.0, "states_at_fermi_level_with_spin_orbit_per_eV_per_atom": null, "dimensions_of_bonding": 3, "is_polar": false, "nearest_neighbours_Å": {"Ba–Sb": 3.48, "Ba–Te": 3.52}, "neighbours": {"Ba1": "5 Sb at 3.48 to 3.74 Å, 1 Te at 3.52 Å and 3 Ba (1 at 3.97, 1 at 3.98 and 1 at 4.03 Å)", "Ba2": "5 Sb at 3.48 to 3.76 Å, 1 Te at 3.77 Å and 3 Ba (1 at 3.98 and 2 at 4.03 Å)", "Sb1": "8 Ba (4 at 3.49 and 4 at 3.73 Å)", "Sb2": "8 Ba at 3.48 to 3.76 Å", "Te": "8 Ba (4 at 3.52 and 4 at 3.77 Å)"}, "lowest_mixture_of_other_formulas": [{"formula": "Ba4Sb2Te", "space_group": "I-42d", "share_of_atoms": 0.5, "formation_energy_eV_per_atom": -1.582, "structure_is_from": "our own calculations"}, {"formula": "Ba5Sb4", "space_group": "Cmce", "share_of_atoms": 0.321, "formation_energy_eV_per_atom": -1.316, "structure_is_from": "the Materials Project"}, {"formula": "Ba3Sb2", "space_group": "Pnma", "share_of_atoms": 0.179, "formation_energy_eV_per_atom": -1.299, "structure_is_from": "our own calculations"}], "energy_above_that_mixture_meV_per_atom": 15}, "structure": {"cell": {"a": 10.451, "c": 10.435}, "sites": [["Ba", "8g", 0.0733, 0.1755, 0.3025], ["Ba", "8g", 0.0728, 0.3214, 0.9445], ["Sb", "2a", 0, 0, 0], ["Sb", "8g", 0.1268, 0.2494, 0.6235], ["Te", "2c", 0, 0.5, 0.25]], "relaxed_in": "r²SCAN+rVV10", "before_relaxation": {"source": "a guess, made by putting other elements into another crystal's structure, and relaxing or resizing it with learned potentials", "space_group": "I-4", "cell": {"a": 10.508, "c": 10.513}, "sites": [["Ba", "8g", 0.0711, 0.1762, 0.3049], ["Ba", "8g", 0.0717, 0.3179, 0.9401], ["Sb", "2a", 0, 0, 0], ["Sb", "8g", 0.1278, 0.2496, 0.6228], ["Te", "2c", 0, 0.5, 0.25]]}}, "notes_on_the_results": {"notes": ["The values with spin–orbit coupling rest on a further run, with no atom moved. All the others leave it out. The states vary steeply with energy near the Fermi level, so their average can be far from the density at that level itself.", "The relaxed crystal is itself among the listed phases, one built by analogy with a form of Sr₈Sb₅Te.", "No moments survive from a start with parallel spins. The first, coarse run had moments, which died in the relaxation.", "Its Fermi level lies about 0.3 eV below a gap of about 1.2 eV, with 1 hole between them for every 14 atoms."], "on_the_method": {"known_error": "On compounds with a large volume per atom in our tests, it missed measured formation enthalpies by 0.06 eV per atom and volumes by 1.7% on average. Its competing phases and elements may have used any of our builds. Put on one zero, their energies agreed within 0.13 meV per atom in nine of ten, but about one magnetic run in fifty ended in another state."}}, "run_times": {"relaxation_and_ground_state": ["The learned potential PET-MAD, first guess at the structure, which DFT may not use (14 atoms): 12 s on 4 vCPUs (AMD EPYC).", "r²SCAN+rVV10 single point, 2 runs (14 atoms): 17 s (4×4×4 k-mesh, light settings) and 24 s (3×3×3 k-mesh, spin-polarised) on 4 vCPUs (AMD EPYC).", "r²SCAN+rVV10 single point (14 atoms, 4×4×4 k-mesh, spin-polarised, light settings): 14 s on 16 vCPUs (AMD EPYC).", "r²SCAN+rVV10 relaxation, 3 runs (14 atoms): from 21 s (192 k-points, 2 steps) to 33 s (4×4×4 k-mesh, spin-polarised, 5 steps) on 16 vCPUs (AMD EPYC), summing to 87 s.", "r²SCAN+rVV10 single point with band energies (14 atoms, 96 k-points, bands at 89 k-points): 36 s on 16 vCPUs (AMD EPYC).", "r²SCAN+rVV10 single point with density of states (14 atoms, 32 k-points, 256-point k-mesh for the density of states): 14 s on 16 vCPUs (AMD EPYC).", "r²SCAN+rVV10+SOC single point with density of states (14 atoms, 32 k-points, 256-point k-mesh for the density of states): 58 s on 16 vCPUs (AMD EPYC).", "Together these used 59 vCPU-minutes."]}}